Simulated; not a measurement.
{"film": "amorphous In–Ga–Zn oxide (In:Ga:Zn = 4:1:1)", "defect": "two H in an oxygen vacancy", "series": "Pairs of H in oxygen vacancies in amorphous In–Ga–Zn oxide (In:Ga:Zn = 4:1:1), from site to site", "method": "Plane-wave PAW DFT in our DFT code, at the one k-point (¼, ¼, ¼) and at the film's own fixed lattice. r²SCAN found the structures, with the middle of a smooth cutoff at 330 eV in the searches and then at 540 eV. HSE06, DD-PBE0 and HISS are single points at those structures, at 510 eV. DD-PBE0 has 1/ε∞ = 0.257 of exact exchange, by the film's calculated ε∞, and HISS is a double range-separated hybrid. An even number of electrons was relaxed without spin, and then tested for a lower magnetic state in r²SCAN, but in the hybrids only at saddles with a narrow gap. \"HSE06, relaxed\" is no single point, but has each structure converged again in HSE06. At each charge DFT relaxed starting structures about the site, and for a full shell that stayed there a learned potential proposed more. The lowest form at the site was taken, which needn't be the lowest in the cell. Where hops were searched, it then settled, step by step, into any lower minimum that it reaches with its electrons kept, either over less than 0.2 eV or, if that minimum is no hop away, by a way no higher than its lowest hop. Values are for the settled form unless they say otherwise. At charge 0 only forms with both H on metals were searched, and others may lie lower. At +2, which was searched less widely, the pair is H₂, or one H on metal with a hydroxyl near it. A formation energy has the Fermi level at the conduction edge, counts O from ½O₂ and H from ½H₂ at rest, and has Kumagai and Oba's correction for a charge's images. A level (q/q′) is the Fermi level at which those charges tie. Levels are counted from the same method's conduction edge in the perfect cell, with its atoms at rest, so a negative one is in the gap and a positive one in the band. That edge is at Γ, from a 2×2×2 mesh. Electrons that spread over more than a quarter of the atoms are the band's, and give no value. Atoms' shares and charges, lengths and harmonic wavenumbers are r²SCAN's. A free energy adds the ideal gas and three modes for each atom that comes or goes, and no other change in the film's vibrations or edges. To see whether the glass itself had relaxed, each full shell's form was undone, with any missing O put back in the best of up to 25 holes. A form one hop away wasn't, and may include such a gain. It's the end of one of the lowest few hops, and others may end lower. In, Ga and Zn count as bonded to O within 2.65, 2.35 and 2.5 Å, and to H within 2.45, 2.2 and 2.25. A bond to O is broken or made if it passes that by 0.15 Å on both sides. Coordinates are in Å from the O, the vacant site, the H or the middle of two H.", "film's_making": "The film is modelled by 7 cubic, periodic and stoichiometric cells of 174 atoms, with no surface and no hydrogen of their own. A learned potential cooled each from a melt, at 10 K/ps from 1,900 to 700 K, at no pressure. 1 more of this film's cells was dropped for beginning to crystallise. r²SCAN relaxed the cells to zero pressure, though a cube keeps a shear stress of about 1 GPa, and aged them: it put a vacancy (neutral, and +2) or a proton at each O, or a hydride beside each metal atom, relaxed, undid that and relaxed again, and kept any form that was over 0.04 eV lower with no O–O or metal–metal bond. A wider search can still find lower ones. A sputtered or ALD film isn't made so, and its structure may differ.", "known_errors": "At 34 sites r²SCAN's search was repeated with twice the effort and another seed. Of their 60 forms, 49 kept their energy within 0.05 eV. Seven came out lower, by up to 0.4 eV (about 30% of r²SCAN's gap), and four higher, by up to 0.75. Forms in five compositions were relaxed again in cells eight times as large, in r²SCAN at the lower cutoff and with no new search. Some bare vacancies then gave their electrons to the band, and fell by 0.4 to 1.5 eV (30% of r²SCAN's gap or more), so the small cell can hold forms that a film wouldn't. They were all three neutral ones whose filled level lay within 0.3 eV of the conduction edge, three of 13 from there to 0.7, and seven of nine at +1 within 0.6, but none of 13 deeper forms. With electrons kept at the defect, 39 levels moved by 0.05 eV (root mean square; 4% of that gap), and 81 formation energies by 0.06, but 20 others, in which more than five atoms move over 0.5 Å, by 0.18 (15%). At the same structures, 16 r²SCAN levels differed in VASP by 0.04 eV, and 40 formation energies by 0.07 (root mean squares; 3 and 5% of the gap). From each method's conduction edge, 29 levels lay on average 0.57 eV higher in r²SCAN than in the RPA with G₀W₀'s edge, and 0.40 higher in HSE06 (19 and 14% of G₀W₀'s gap). DD-PBE0's and HISS's differed from the RPA's by 2 and 5% of it (root mean squares), though their gaps are 17% wider.", "lab_check": "We found no measured thermodynamic level or formation energy of this defect in an amorphous film, so those and their trends with composition are unchecked. HSE06's gap of amorphous InGaZnO₄ is 21% under measured ones, and DD-PBE0's and HISS's are 8 to 9% over.", "cell": {"atoms": "In48 Ga12 Zn12 O102", "side_Å": 13.18, "film's_density_g/cm³": 6.37}, "site": "cell 3, site 166 (In2GaZn), an O that was chosen at random, apart from its cell's others", "that_O_in_the_perfect_film": {"its_metals_(and_how_many_O_each_has)": "Ga at 2.00 Å (5 O), Zn at 2.07 Å (5 O), In at 2.27 Å (6 O), In at 2.30 Å (6 O)", "Bader_charge_e": -1.33, "electron's_potential_energy_over_the_mean_at_O_eV": 0.46, "atoms_within_3.5_Å_xyz": "O 0.00 0.00 0.00; Ga -0.37 1.47 -1.30; Zn -1.89 0.01 0.84; In -0.49 -1.58 -1.56; In 1.94 0.92 0.80; O 1.22 2.25 -0.62; In 0.19 -1.85 1.89; O -2.05 1.77 -0.39; O -0.92 -0.05 2.59; O -2.43 -1.06 -0.90; O -0.24 -2.86 0.04; O -0.64 0.23 -2.79; O 1.96 -0.72 2.19; O 3.00 -0.65 -0.29; O 1.40 -1.53 -2.47"}, "cell's_gap_eV": {"r²SCAN": 1.34, "HSE06": 2.36, "DD-PBE0": 3.12, "HISS": 3.26, "HSE06, relaxed": 2.43}, "calculated_static_permittivity_in_the_correction": 14.0, "charges": [{"charge": "+2", "starting_structures": "31, of which 1 went to another place or bonding", "hydrogen_is": "one H on metal and a hydroxyl", "hydrogen": [{"nearest_O_Å": 2.643, "its_metals": "In at 1.80 Å (4 O), In at 2.29 Å (5 O)", "other_H_Å": 3.868, "Bader_charge_e": -0.45}, {"nearest_O_Å": 1.007, "next_O_Å": 1.61, "between_those_O_Å": 2.58, "nearest_O's_metals": "Ga at 1.85 Å (4 O), In at 2.16 Å (4 O)", "other_H_Å": 3.868, "Bader_charge_e": 0.63}], "from_the_chosen_site_Å": 1.98, "film's_change": {"furthest_move": "In by 1.17 Å", "move_over_0.5_Å": "2 In, 1 Zn and 3 O", "bonds_broken": "3 In–O and 1 Zn–O", "bonds_made": "1 In–O and 1 Zn–O"}, "H's_wavenumbers_cm⁻¹": [2901, 1555, 1265, 900, 722, 588], "formation_energy_eV": {"r²SCAN": 1.45, "HSE06": 1.5, "DD-PBE0": 2.16, "HISS": 2.39, "HSE06, relaxed": 1.56}, "of_which_the_images'_correction_in_r²SCAN_eV": 0.32, "to_add_for_a_free_energy_eV": {"note": "Those two gases can't be in equilibrium together. In H₂, water sets a far lower potential for O, which wasn't calculated."}}, {"charge": "+1", "starting_structures": "2, of which 2 gave electrons to the conduction band", "no_form": "r²SCAN found none here, and the hybrids weren't tried."}, {"charge": "0", "starting_structures": "39", "hydrogen_is": "two H on metals", "hydrogen": [{"nearest_O_Å": 2.613, "its_metals": "Zn at 1.75 Å (3 O), In at 1.90 Å (5 O)", "other_H_Å": 2.498, "Bader_charge_e": -0.47}, {"nearest_O_Å": 2.441, "its_metals": "Ga at 1.72 Å (4 O), In at 2.13 Å (5 O)", "other_H_Å": 2.498, "Bader_charge_e": -0.51}], "from_the_chosen_site_Å": 0.94, "film's_change": {"furthest_move": "O by 1.51 Å", "move_over_0.5_Å": "4 O, 2 In and 1 Zn", "bonds_broken": "2 In–O and 2 Zn–O", "bonds_made": "1 In–O and 1 Zn–O"}, "atoms_within_3.5_Å_xyz": "H -0.51 0.43 1.06; H 0.51 -0.43 -1.06; Zn -1.57 -0.85 0.50; Ga 0.11 0.93 -2.05; O -1.53 1.34 -1.23; In 2.60 0.55 0.20; O 1.73 1.67 -1.31; O -1.89 -1.46 -1.41; In -0.02 1.82 2.25; O 2.18 -1.22 1.47; O -0.98 -1.90 2.15; In -0.03 -2.11 -2.25; O 2.12 1.52 1.98; In 0.71 -2.90 1.45; O 0.08 -3.31 -0.57; In -1.79 2.90 0.06; O -3.37 -0.07 0.51", "H's_wavenumbers_cm⁻¹": [1506, 1303, 1022, 818, 737, 687], "formation_energy_eV": {"r²SCAN": 3.83, "HSE06": 3.72, "DD-PBE0": 3.72, "HISS": 3.9, "HSE06, relaxed": 3.72}, "to_add_for_a_free_energy_eV": {"note": "Those two gases can't be in equilibrium together. In H₂, water sets a far lower potential for O, which wasn't calculated."}}], "level_(+2/0)_from_the_conduction_edge_eV": {"r²SCAN": 1.19, "HSE06": 1.11, "DD-PBE0": 0.78, "HISS": 0.76, "HSE06, relaxed": 1.08}, "stable_charge_at_the_conduction_edge,_before_any_hop": {"r²SCAN": "+2", "HSE06": "+2", "DD-PBE0": "+2", "HISS": "+2", "HSE06, relaxed": "+2"}, "those_methods_agree_on_it": true, "formation_energy_of_this_site's_vacancy_with_no_H,_before_any_settling_elsewhere,_by_charge_eV": {"+2": {"r²SCAN": 1.88, "HSE06": 2.08, "DD-PBE0": 2.76, "HISS": 3.17, "HSE06, relaxed": 2.15}}, "energy_of_filling_it_from_H₂,_for_each_H,_with_electrons_at_the_conduction_edge_eV": {"from charge +2 to 0": {"r²SCAN": 0.98, "HSE06": 0.82, "DD-PBE0": 0.48, "HISS": 0.37, "HSE06, relaxed": 0.78}}, "note_on_the_runs": "A run of rough relaxations has up to four, with the time of all and the steps of the longest.", "run_times": ["rough r²SCAN relaxations of a search, in our DFT code, 35 runs (174 to 175 atoms): 46 to 823 s each on 8 vCPUs (AMD EPYC).", "relaxations with a learned potential, and not DFT, 2 runs (175 atoms): 7 s each on one shared H100.", "r²SCAN relaxation and single point, in our DFT code, 3 runs (174 to 175 atoms): 209 to 334 s each on 8 vCPUs (AMD EPYC).", "single points in HSE06, DD-PBE0, HISS, with the search for lower states, in our DFT code, 3 runs (174 to 175 atoms): 41 to 58 s each on one H200.", "HSE06 relaxation and single point, in our DFT code, 3 runs (174 to 175 atoms): 23 to 26 s each on one H200.", "r²SCAN force constants by finite differences, in our DFT code, 3 runs (174 to 175 atoms): 342 to 785 s each on 8 vCPUs (AMD EPYC).", "the molecule O₂ in each method, in our DFT code (2 atoms): 58 s on one H200.", "the molecule H₂ in each method, in our DFT code (2 atoms): 136 s on one H200.", "single points in r²SCAN, HSE06, DD-PBE0, HISS, with the search for lower states, in our DFT code (174 atoms): 149 s on one H200.", "single points in HSE06, with the search for lower states, in our DFT code (174 atoms): 43 s on one H200."]}